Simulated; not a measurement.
{"formula": "SrPdVO5", "space_group": "P-1", "property": "band gap", "method": {"name": "HSE06, without phonons or spin–orbit coupling", "program": "dft", "known_error": "In our one test on a magnet of a 4d or 5d metal HSE06's gap was about 2 eV wider than the measured one, and in 44 magnetic insulators of 3d metals it missed by 0.7 eV on average."}, "notes": ["Whether the gap is direct is judged in the zone of the magnetic cell, which is twice as large as the crystal's primitive cell and folds its bands.", "The remaining notes are on the crystal's structure and ground state.", "r²SCAN can choose the wrong magnetic order, or give one to a crystal that really has none."], "caution": "The crystal's structure or ground state is in some doubt; see the notes after the results.", "structure": {"cell": {"a": 5.821, "b": 6.175, "c": 7.053, "alpha": 107.26, "beta": 97.96, "gamma": 111.49}, "sites": [["Sr", "2i", 0.3467, 0.6828, 0.2273], ["Pd", "1a", 0, 0, 0], ["Pd", "1b", 0, 0, 0.5], ["V", "2i", 0.3308, 0.661, 0.7399], ["O", "2i", 0.0578, 0.9042, 0.2374], ["O", "2i", 0.0991, 0.6717, 0.865], ["O", "2i", 0.2588, 0.3626, 0.576], ["O", "2i", 0.3739, 0.8514, 0.6096], ["O", "2i", 0.391, 0.255, 0.0688]], "relaxed_in": "r²SCAN", "starting_structure": "a calculated one from the Alexandria database"}, "values": {"band_gap_eV": 1.82, "gap_type": "indirect", "least_direct_gap_eV": 1.86, "sizes_of_the_largest_moments_within_atomic_spheres_μB": {"Pd": 0.62, "O": 0.3}}, "ground_state": {"method": "r²SCAN", "program": "dft", "energy_above_hull_meV_per_atom": 78, "band_gap_eV": 0.73, "magnetic_order": "antiferromagnetic"}, "notes_on_the_results": {"notes": ["The remaining notes are on the crystal's structure and ground state.", "The crystal's relaxation began in space group C2/c with 16 atoms in the primitive cell, and didn't keep that symmetry.", "Against the structure on which the magnetic orders were first compared, the lowest one's relaxation strains the crystal by up to 5.7% and shifts atoms by up to 0.29 Å."]}, "run_times": {"this_property": ["HSE06 single point with band energies (32 atoms, 24 k-points, bands at 9 k-points, spin-polarised): 1.8 min on 32 vCPUs (AMD EPYC)."]}}